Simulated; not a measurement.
{"material": "Pt2CdZn", "space_group": "P4/mmm (123)", "method": "Plane-wave PAW DFT in our DFT code, on a perfect, fully ordered crystal, which may really be disordered, or stable only at another pressure or temperature. The main method, r²SCAN, relaxed it at 0 K within its space group, and searched its primitive cell for a lower electronic or magnetic state. Its Fermi surface is in r²SCAN, PBEsol, LAK (the meta-GGA of Lebeda, Aschebrock and Kümmel), HSE06 and r²SCAN with spin–orbit coupling, all from that structure and any moments, with no further search. Spin–orbit coupling is left out unless it's named. The interpolated bands were cut into sheets at a row of energies, for a thermal mean at 295 K, and Chambers's formula was summed over the electrons' semiclassical orbits on them, without magnetic breakdown. Except in any section on phonons, the scattering isn't calculated. Every state is assumed to have either the same mean free path λ or the same relaxation time, whose size then cancels from the weak-field Hall coefficient.", "definitions": "The Hall tensor R is that of E = (R B) × J, and is negative for electrons. Its mean is a third of its trace. The Hall density is 1/|eR|, from that mean, and counts the carriers only for a single round pocket. ρλ is the resistivity times an equal path, and its mean is that of the mean conductivity. The Hall mobility is the size of the mean R over the mean resistivity, so in an anisotropic metal it mixes directions. It's left out where the anisotropy is extreme, or puts it above the mobility for every choice of axes. The ballistic conductance is per area of the named plane. x lies along a, y in the plane of a and b, and z at right angles to both.", "tests": "Our tests, as shares of a Hall tensor's largest component (or of 0.5e-10 m³/C, if that is more), for assumed scattering: in the main method, finer meshes and sheets moved about 4,000 metals' tensors at 0 K by a median 0.3%, about one in 100 by over 10%, and the worst by 56%. Our own sum over the triangles stands in for the orbits where the usual sheets failed, where ρλ differs over tenfold between directions, or where the tensors at 0 and 295 K lie very far apart. In PBEsol, VASP with BoltzTraP2 repeated 131 cells of up to 8 atoms within a median 2.5% for equal paths and 5% for equal times, though a tenth were over about 20% off, and the worst 73%. The finer settings moved the mean transverse magnetoresistance at 100 T nm by a median 0.3% of itself and up to 20%, where it's over 0.001%. HSE06's k-mesh is twice as coarse as the others', and neither it nor the phonons' meshes were tested.", "lab_check": "Our Hall coefficients missed their lab check, which was fixed beforehand for equal paths. In 15 nonmagnetic compounds at room temperature, two of them silicides and none an aluminide, the main method's differed from the measured ones by a median 59%, with one sign wrong, and 5 of 14 elements' signs were wrong too. For equal times the compounds' differed by 57%, with no sign wrong. With the phonons' own scattering they differed by 39%, with no sign wrong, in the 14 that gave a value. Most of the measurements are of films or were read off figures, and three doubtful ones were left out. Other studies of three of our worst misses, which we looked for only afterwards, differ from those used by up to tenfold and lie nearer to ours, so these figures may overstate our errors up to twofold.", "with_the_phonons'_scattering": {"method": "The linearised Boltzmann equation was solved at 295 K, at each functional's own 0 K lattice and without spin–orbit coupling, with harmonic phonons and their couplings from density-functional perturbation theory. It leaves out thermal expansion, anharmonicity, defects and all other scattering. The mean free path is ρλ over the resistivity, averaged over three axes.", "by_method": {"r²SCAN": {"Hall_coefficient_1e-10_m3_C": {"field along a": 0.074, "field along c": 1.54, "mean": 0.563}, "resistivity_uohm_cm": {"along a": 3.85, "along c": 2.7, "mean": 3.37}, "mean_free_path_nm": 34.2, "Hall_mobility_cm2_V_s": 17.0, "cell_lengths_A": [2.925, 2.925, 7.269]}, "PBEsol": {"Hall_coefficient_1e-10_m3_C": {"field along a": 0.118, "field along c": 1.7, "mean": 0.647}, "resistivity_uohm_cm": {"along a": 3.69, "along c": 2.53, "mean": 3.2}, "mean_free_path_nm": 35.3, "Hall_mobility_cm2_V_s": 20.0, "cell_lengths_A": [2.902, 2.902, 7.249]}, "RPBE": {"Hall_coefficient_1e-10_m3_C": {"field along a": 0.018, "field along c": 1.43, "mean": 0.49}, "resistivity_uohm_cm": {"along a": 4.7, "along c": 3.17, "mean": 4.05}, "mean_free_path_nm": 29.7, "Hall_mobility_cm2_V_s": 12.0, "cell_lengths_A": [2.977, 2.977, 7.422]}}, "the_resistivity's_lab_check": "This method missed its lab check. At room temperature the main method differed from the measured phonon-limited resistivities of 10 compounds by a factor of 1.6 on average (7 too low). Studies of one compound can differ by 70%. It differed from 16 less certain values, most of which include defects' resistance, by a factor of 1.9 on average (15 too low)."}, "Hall_coefficient_at_295_K_for_assumed_scattering_1e-10_m3_C": {"r²SCAN": {"equal_mean_free_paths": {"field along a": 0.243, "field along c": 3.9, "mean": 1.46}, "equal_relaxation_times": {"field along a": 0.076, "field along c": 1.3, "mean": 0.484}}, "PBEsol": {"equal_mean_free_paths": {"field along a": 0.27, "field along c": 3.87, "mean": 1.47}, "equal_relaxation_times": {"field along a": 0.149, "field along c": 1.39, "mean": 0.562}}, "LAK": {"equal_mean_free_paths": {"field along a": 0.182, "field along c": 3.93, "mean": 1.43}, "equal_relaxation_times": {"field along a": 0.011, "field along c": 1.26, "mean": 0.427}}, "HSE06": {"equal_mean_free_paths": {"field along a": 0.142, "field along c": 3.57, "mean": 1.28}, "equal_relaxation_times": {"field along a": -0.048, "field along c": 1.22, "mean": 0.376}}, "r²SCAN with spin–orbit coupling": {"equal_mean_free_paths": {"field along a": 0.051, "field along c": 3.91, "mean": 1.34}, "equal_relaxation_times": {"field along a": 0.052, "field along c": 1.46, "mean": 0.522}}}, "its_mean_for_equal_paths": {"sign": "All 5 methods with a value have it positive, though they share that assumption.", "range_across_methods_1e-10_m3_C": 0.19, "as_percent_of_their_mean_size": 14.0}, "from_that_mean": {"r²SCAN": {"sign": "as of holes", "Hall_density_1e22_per_cm3": 4.27, "Hall_density_per_atom": 0.665, "Hall_mobility_for_each_nm_of_path_cm2_V_s": 1.26}, "PBEsol": {"sign": "as of holes", "Hall_density_1e22_per_cm3": 4.25, "Hall_density_per_atom": 0.661, "Hall_mobility_for_each_nm_of_path_cm2_V_s": 1.26}, "LAK": {"sign": "as of holes", "Hall_density_1e22_per_cm3": 4.36, "Hall_density_per_atom": 0.678, "Hall_mobility_for_each_nm_of_path_cm2_V_s": 1.24}, "HSE06": {"sign": "as of holes", "Hall_density_1e22_per_cm3": 4.86, "Hall_density_per_atom": 0.756, "Hall_mobility_for_each_nm_of_path_cm2_V_s": 1.07}, "r²SCAN with spin–orbit coupling": {"sign": "as of holes", "Hall_density_1e22_per_cm3": 4.67, "Hall_density_per_atom": 0.726, "Hall_mobility_for_each_nm_of_path_cm2_V_s": 1.1}}, "by_band_in_r²SCAN_for_equal_paths": {"about": "The bands near the Fermi level, upwards in energy, but for those with next to no part. Two that a screw axis sticks together on a face of the zone count as one.", "bands": [{"percent_of_the_conductivity": 1.6, "part_of_the_mean_Hall_coefficient_1e-10_m3_C": 0.378}, {"percent_of_the_conductivity": 3.2, "part_of_the_mean_Hall_coefficient_1e-10_m3_C": 0.458}, {"percent_of_the_conductivity": 16.1, "part_of_the_mean_Hall_coefficient_1e-10_m3_C": 0.754}, {"percent_of_the_conductivity": 32.3, "part_of_the_mean_Hall_coefficient_1e-10_m3_C": 0.488}, {"percent_of_the_conductivity": 46.8, "part_of_the_mean_Hall_coefficient_1e-10_m3_C": -0.618}]}, "magnetoresistance": {"about": "The rise of the resistivity in a field, in % and to no finer than 0.001, for equal paths. It depends only on the field times the path. A mean is over fields and currents along x, y and z. These values have no lab check.", "transverse_mean": {"r²SCAN": {"100 T nm": 0.65, "1000 T nm": 22.0}, "PBEsol": {"100 T nm": 0.64, "1000 T nm": 22.0}, "LAK": {"100 T nm": 0.66, "1000 T nm": 22.0}, "HSE06": {"100 T nm": 0.64, "1000 T nm": 20.0}, "r²SCAN with spin–orbit coupling": {"100 T nm": 0.52, "1000 T nm": 21.0}}, "longitudinal_mean": {"r²SCAN": {"100 T nm": 0.15, "1000 T nm": 2.2}, "PBEsol": {"100 T nm": 0.15, "1000 T nm": 2.2}, "LAK": {"100 T nm": 0.16, "1000 T nm": 2.2}, "HSE06": {"100 T nm": 0.12, "1000 T nm": 2.1}, "r²SCAN with spin–orbit coupling": {"100 T nm": 0.077, "1000 T nm": 1.9}}, "in_r²SCAN_at_100_T_nm": {"field along x": {"current along x": 0.14, "current along y": 0.5, "current along z": 0.69}, "field along y": {"current along x": 0.5, "current along y": 0.14, "current along z": 0.69}, "field along z": {"current along x": 0.77, "current along y": 0.77, "current along z": 0.18}}}, "Fermi_surface": {"r²SCAN": {"rho_lambda_1e-16_ohm_m2": {"along a": 12.9, "along c": 9.69, "mean": 11.6}, "mean_speed_1e5_m_s": 12.2, "ballistic_conductance_1e15_S_m2": {"(001)": 0.735, "(100)": 0.642, "(110)": 0.582, "(101)": 0.628, "(111)": 0.602}}, "PBEsol": {"rho_lambda_1e-16_ohm_m2": {"along a": 13.1, "along c": 9.56, "mean": 11.6}, "mean_speed_1e5_m_s": 11.5, "ballistic_conductance_1e15_S_m2": {"(001)": 0.741, "(100)": 0.637, "(110)": 0.576, "(101)": 0.624, "(111)": 0.597}}, "LAK": {"rho_lambda_1e-16_ohm_m2": {"along a": 12.6, "along c": 9.87, "mean": 11.5}, "mean_speed_1e5_m_s": 12.4, "ballistic_conductance_1e15_S_m2": {"(001)": 0.726, "(100)": 0.651, "(110)": 0.593, "(101)": 0.636, "(111)": 0.612}}, "HSE06": {"rho_lambda_1e-16_ohm_m2": {"along a": 13.9, "along c": 9.4, "mean": 12.0}, "mean_speed_1e5_m_s": 14.1, "ballistic_conductance_1e15_S_m2": {"(001)": 0.752, "(100)": 0.613, "(110)": 0.547, "(101)": 0.603, "(111)": 0.571}}, "r²SCAN with spin–orbit coupling": {"rho_lambda_1e-16_ohm_m2": {"along a": 13.3, "along c": 10.2, "mean": 12.1}, "mean_speed_1e5_m_s": 11.5, "ballistic_conductance_1e15_S_m2": {"(001)": 0.7, "(100)": 0.621, "(110)": 0.558, "(101)": 0.608, "(111)": 0.578}}}, "at_0_K": {"Hall_coefficient_1e-10_m3_C": {"r²SCAN": {"equal_mean_free_paths": {"field along a": 0.248, "field along c": 3.95, "mean": 1.48}, "equal_relaxation_times": {"field along a": 0.078, "field along c": 1.31, "mean": 0.489}}}, "largest_change_of_a_component_with_finer_meshes_and_sheets_in_r²SCAN": {"equal_mean_free_paths": {"1e-10_m3_C": 0.002, "percent_of_the_largest_component": 0.0}, "equal_relaxation_times": {"1e-10_m3_C": 0.001, "percent_of_the_largest_component": 0.0}}}, "copper_calculated_likewise": {"Hall_coefficient_at_295_K_1e-10_m3_C": {"with_the_phonons'_scattering": {"r²SCAN": -0.399, "PBEsol": -0.389, "RPBE": -0.477}, "equal_mean_free_paths": {"r²SCAN": -0.357, "PBEsol": -0.358, "LAK": -0.35, "HSE06": -0.375}, "equal_relaxation_times": {"r²SCAN": -0.452, "PBEsol": -0.453, "LAK": -0.444, "HSE06": -0.472}}, "transverse_magnetoresistance_at_100_T_nm_percent": {"r²SCAN": 0.027, "PBEsol": 0.027, "LAK": 0.027, "HSE06": 0.028}}, "structure_in_r²SCAN": {"conventional_cell": {"lengths_A": [2.9251, 2.9251, 7.2689], "angles_deg": [90.0, 90.0, 90.0]}, "primitive_vectors_A": [[2.9251, 0.0, 0.0], [0.0, 2.9251, 0.0], [0.0, 0.0, 7.2689]], "fractional_sites": [["Pt", 0.0, 0.0, 0.2756], ["Pt", 0.0, 0.0, 0.7244], ["Cd", 0.5, 0.5, 0.0], ["Zn", 0.5, 0.5, 0.5]]}, "run_times": ["r²SCAN relaxation of the crystal, with a search for lower electronic states, in our DFT code (4 atoms): 154 s on 32 vCPUs (Intel Xeon).", "r²SCAN Fermi sheets at 295 K, with their orbits in a magnetic field, in our DFT code (4 atoms): 316 s on 16 vCPUs (Intel Xeon).", "r²SCAN Fermi sheets at 0 K, with their orbits in a magnetic field, in our DFT code, 2 runs (4 atoms): 22 to 76 s each on 16 vCPUs (AMD EPYC 9755, Intel Xeon).", "PBEsol Fermi sheets at 295 K, with their orbits in a magnetic field, in our DFT code (4 atoms): 149 s on 16 vCPUs (Intel Xeon).", "LAK Fermi sheets at 295 K, with their orbits in a magnetic field, in our DFT code (4 atoms): 75 s on 16 vCPUs (Intel Xeon).", "HSE06 Fermi sheets at 295 K, with their orbits in a magnetic field, in our DFT code (4 atoms): 463 s on 16 vCPUs (AMD EPYC 9755).", "r²SCAN with spin–orbit coupling Fermi sheets at 295 K, with their orbits in a magnetic field, in our DFT code (4 atoms): 190 s on 16 vCPUs (Intel Xeon).", "r²SCAN phonons and their Hall coefficient, in our DFT code (4 atoms): 469 s on 32 vCPUs (AMD EPYC).", "PBEsol relaxation of the crystal, with a search for lower electronic states, in our DFT code (4 atoms): 82 s on 32 vCPUs (Intel Xeon).", "PBEsol phonons and their Hall coefficient, in our DFT code (4 atoms): 522 s on 32 vCPUs (Intel Xeon).", "RPBE relaxation of the crystal, with a search for lower electronic states, in our DFT code (4 atoms): 29 s on 32 vCPUs (AMD EPYC).", "RPBE phonons and their Hall coefficient, in our DFT code (4 atoms): 575 s on 32 vCPUs (AMD EPYC)."]}